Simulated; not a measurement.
{"formula": "Ta5Mo2", "space_group": "P-1", "property": "plasma frequency and Fermi velocity", "method": {"name": "r²SCAN", "program": "The DFT code and BoltzTraP2 26.3.1", "known_error": "In our tests on 28 metals, its plasma frequencies missed the measured ones by 13% in the median and were mostly too high, most of all in the magnets Fe and FeSn, at 1.7 and 2.6 times the measured."}, "notes": ["The sums over the Fermi surface are at 300 K, without spin–orbit coupling. The plasma frequency is Drude's, unscreened. All electrons are taken to have one mean free path λ, which isn't calculated. Correlations that make electrons heavier are left out."], "caution": "Some of these results are doubtful; see the notes after them.", "structure": {"cell": {"a": 2.869, "b": 6.983, "c": 7.051, "alpha": 117.91, "beta": 97.03, "gamma": 97.77}, "sites": [["Ta", "1a", 0, 0, 0], ["Ta", "2i", 0.1656, 0.5661, 0.8563], ["Ta", "2i", 0.4309, 0.7225, 0.5712], ["Mo", "2i", 0.282, 0.1429, 0.7136]], "relaxed_in": "r²SCAN", "starting_structure": "a calculated one from the Alexandria database"}, "values": {"plasma_frequency_eV": 6.33, "rms_fermi_velocity_1e5_m_per_s": 5.19, "resistivity_times_mean_free_path_1e-16_ohm_m2": 7.18, "lowest_plasma_frequency_eV": 6.07, "highest_plasma_frequency_eV": 6.49, "resistivity_times_mean_free_path_along_best_axis_1e-16_ohm_m2": 6.68, "resistivity_times_mean_free_path_along_worst_axis_1e-16_ohm_m2": 7.91}, "ground_state": {"method": "r²SCAN", "program": "dft", "energy_above_hull_meV_per_atom": 70, "magnetic_order": "none"}, "notes_on_the_results": {"notes": ["The plasma frequency is 6.49 eV at 16° from [10−1], 6.42 at 31° from [1−11] and 6.07 at 15° from the normal to the ac plane, with a root mean square of 6.33. On their own k-mesh, these sums have 0.98 states per eV and atom at the Fermi level.", "The resistivity times λ is 6.68 × 10⁻¹⁶ Ω m² at 13° from a, 7.04 at 17° from c and 7.91 at 9° from the normal to the ac plane, with a harmonic mean of 7.18.", "A check of the slopes at some points suggests that the interpolation makes the plasma frequency about 4% too low.", "The remaining notes are on the crystal's structure and ground state.", "The crystal lies 70 meV per atom above another structure of this formula, one from Alexandria in space group C2/m."]}, "run_times": {"this_property": ["r²SCAN single point with band energies, 22 runs (7 atoms, 420 k-points): from 9 s (bands at 320 k-points) to 58 s (bands at 1,779 k-points) on 16 vCPUs, summing to 11 min.", "BoltzTraP2, band interpolation and Boltzmann transport, 3 runs (7 atoms): from 8 s (7 bands, 338 irreducible k-points) to 33 s (7 bands, 2,705 irreducible k-points) on 4 vCPUs (AMD EPYC), summing to 51 s.", "BoltzTraP2, band interpolation and Boltzmann transport, 2 runs (7 atoms, 8 bands): 2.0 min (7,696 irreducible k-points) and 12 min (16,010 irreducible k-points) on 32 vCPUs.", "Together these used 11 vCPU-hours."]}}